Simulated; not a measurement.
{"formula": "TaSb3O8", "space_group": "P1", "property": "band gap", "method": {"name": "HSE06, without phonons or spin–orbit coupling, but for the values that name the coupling", "program": "dft", "known_error": "In our tests on 25 oxides of early transition metals to which it gave 2 to 4 eV, HSE06 missed the measured gap, mostly an edge of absorption, by 0.4 eV on average, and was usually too wide."}, "notes": ["The change that spin–orbit coupling makes to the gap is from HSE06 made self-consistent with it.", "Coordinates of k are in the reciprocal axes of the conventional cell."], "values": {"band_gap_eV": 3.27, "gap_type": "direct", "valence_top_at": "Γ", "conduction_bottom_at": "Γ", "least_direct_gap_eV": 3.27, "band_gap_with_spin_orbit_eV": 3.26, "least_direct_gap_with_spin_orbit_eV": 3.26}, "structure": {"cell": {"a": 4.895, "b": 5.504, "c": 23.723, "alpha": 89.99, "beta": 90, "gamma": 90.07}, "sites": [["Ta", "1a", 0, 0, 0], ["Ta", "1a", -0.0015, 0.2592, 0.75], ["Ta", "1a", 0.0022, 0.2639, 0.2501], ["Ta", "1a", 0.508, 0.7591, 0.7502], ["Sb", "1a", 0.0024, 0.0033, 0.5001], ["Sb", "1a", 0.0441, 0.608, 0.3758], ["Sb", "1a", 0.0504, 0.6097, 0.8756], ["Sb", "1a", 0.4554, 0.1095, 0.8755], ["Sb", "1a", 0.4578, 0.1121, 0.3759], ["Sb", "1a", 0.4975, 0.5001, 0.0014], ["Sb", "1a", 0.5018, 0.5033, 0.5003], ["Sb", "1a", 0.5045, 0.7639, 0.2517], ["Sb", "1a", 0.5463, 0.1541, 0.6253], ["Sb", "1a", 0.5462, 0.1522, 0.1258], ["Sb", "1a", 0.9552, 0.6551, 0.1261], ["Sb", "1a", 0.9588, 0.6551, 0.6251], ["O", "1a", 0.1612, 0.9543, 0.4236], ["O", "1a", 0.164, 0.9526, 0.9242], ["O", "1a", 0.1703, 0.2863, 0.8295], ["O", "1a", 0.1684, 0.2859, 0.3299], ["O", "1a", 0.2055, 0.7149, 0.5292], ["O", "1a", 0.2113, 0.7143, 0.029], ["O", "1a", 0.2185, 0.9922, 0.2271], ["O", "1a", 0.2251, 0.0032, 0.7259], ["O", "1a", 0.2808, 0.5032, 0.7259], ["O", "1a", 0.2851, 0.4937, 0.2255], ["O", "1a", 0.2934, 0.213, 0.0278], ["O", "1a", 0.2984, 0.2148, 0.5292], ["O", "1a", 0.3348, 0.7864, 0.8291], ["O", "1a", 0.3351, 0.7849, 0.3304], ["O", "1a", 0.3422, 0.4539, 0.4239], ["O", "1a", 0.3414, 0.4514, 0.9237], ["O", "1a", 0.6631, 0.8127, 0.1742], ["O", "1a", 0.6636, 0.4827, 0.5795], ["O", "1a", 0.6652, 0.4799, 0.0802], ["O", "1a", 0.6706, 0.8157, 0.6737], ["O", "1a", 0.7099, 0.05, 0.2781], ["O", "1a", 0.7092, 0.7834, 0.4735], ["O", "1a", 0.7105, 0.0591, 0.778], ["O", "1a", 0.7157, 0.7715, 0.9755], ["O", "1a", 0.7848, 0.2726, 0.9772], ["O", "1a", 0.7946, 0.2834, 0.4736], ["O", "1a", 0.7895, 0.5488, 0.2793], ["O", "1a", 0.7954, 0.5588, 0.7779], ["O", "1a", 0.8358, 0.9791, 0.0801], ["O", "1a", 0.8348, 0.3153, 0.6738], ["O", "1a", 0.8408, 0.9826, 0.5794], ["O", "1a", 0.837, 0.3114, 0.1743]], "relaxed_in": "r²SCAN", "starting_structure": "a calculated one from the Materials Project"}, "ground_state": {"method": "r²SCAN", "program": "dft", "energy_above_hull_meV_per_atom": 1, "band_gap_eV": 2.6, "band_gap_with_spin_orbit_eV": 2.59, "magnetic_order": "none"}, "notes_on_the_results": {"notes": ["The valence bands are as high at the zone-boundary point k = (0, 0, 0.5), to within 0.01 eV."]}, "run_times": {"this_property": ["HSE06 single point with band energies, 2 runs (48 atoms): 61 s (12 k-points, bands at 2 k-points) and 2.3 min (18 k-points, bands at 6 k-points) on 32 vCPUs (Intel Xeon).", "HSE06+SOC single point with band energies (48 atoms, 12 k-points, bands at 2 k-points): 9.1 min on 32 vCPUs (Intel Xeon).", "Together these used 6.6 vCPU-hours."]}}